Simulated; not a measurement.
{"formula": "TlLuSe2", "space_group": "R-3m", "property": "lattice thermal conductivity", "of": {"temperature_K": 300}, "method": {"name": "the phonons' Boltzmann equation with three-phonon, four-phonon and isotope scattering, and wave-like tunnelling between branches, on forces from r²SCAN+rVV10", "program": "The DFT code, phono3py 4.13 and FourPhonon 1.3, with our own scripts for the force constants", "known_error": "In our test of r²SCAN near 300 K on 44 crystals that are bonded in three dimensions, it lay typically 13% above single crystals' measured values and 50% above polycrystals', and one in ten was off by a factor of 2."}, "notes": ["The crystal is taken as perfectly ordered, and any mixing of its elements on one kind of site, as in a solid solution, would usually lower the conductivity, and greatly if their masses differ widely.", "The conductivity is a mean over directions, for the perfect lattice as it is at 0 K, whether or not that survives to this temperature.", "The force constants were fitted to the forces in 108 randomly displaced supercells, with Born charges found by perturbation theory with r²SCAN.", "The strongest bonds set the cubic forces' share, which says little of a loosely held atom.", "The carriers' medians are weighted by the heat that each mode carries, and that of the free path needn't be the product of the other two. These medians follow whichever modes still carry the heat, so more scattering can raise them.", "Branches are counted from the lowest at each wavevector.", "The phonons' mesh has 3,969 wavevectors, and a listed mode's share of the heat is that of all its equivalent wavevectors together. The modes nearest Γ also stand for the longer waves that the mesh misses, so their shares, and those of the lowest frequencies, depend on the mesh. The four-phonon rates are sampled at random, so the lifetime and share of a mode that is scattered mostly that way can be far off.", "Tunnelling between branches is in the conductivity, and is left out of the shares of the heat and of the medians.", "Wavevectors q are in the reciprocal axes of the conventional cell.", "The vibrations are calculated without spin–orbit coupling, which can shift them with such heavy atoms.", "The remaining notes are on the crystal's structure and ground state.", "The gap in r²SCAN+rVV10 is typically 20 to 30% too narrow, by our tests.", "With spin–orbit coupling a gap in r²SCAN+rVV10 is usually too narrow, so it needn't be nearer the real one than the gap without."], "caution": "Some of these results are doubtful; see the notes after them.", "structure": {"cell": {"a": 4.051, "c": 23.132}, "sites": [["Tl", "3a", 0, 0, 0], ["Lu", "3b", 0, 0, 0.5], ["Se", "6c", 0, 0, 0.234]], "relaxed_in": "r²SCAN+rVV10", "starting_structure": "a calculated one from the Materials Project"}, "values": {"conductivity_W_per_m_K": 1.6, "conductivity_by_axis_W_per_m_K": {"a": 1.7, "b": 1.7, "c": 1.3}, "isotopically_pure_conductivity_W_per_m_K": 1.6, "conductivity_in_100_nm_grains_W_per_m_K": 1.2, "conductivity_by_axis_within_one_100_nm_grain_W_per_m_K": {"a": 1.4, "b": 1.4, "c": 0.86}, "frequency_below_which_heat_is_carried_in_100_nm_grains_cm-1": {"50%": 53, "90%": 150}, "percent_of_heat_by_the_lowest_three_branches_in_100_nm_grains": 43, "lattice_thermal_diffusivity_mm2_per_s": 1.1, "isochoric_heat_capacity_MJ_per_m3_K": 1.47, "heat_carriers": {"median_free_path_nm": 9.8, "median_speed_km_per_s": 1.5, "median_lifetime_ps": 7.3, "percent_of_heat_capacity_that_carries_half_the_heat": 2.4}, "frequency_below_which_heat_is_carried_cm-1": {"50%": 41, "90%": 145}, "percent_of_heat_by_frequency_cm-1": {"0 to 20": 28, "20 to 40": 22, "40 to 60": 15, "60 to 80": 10, "80 to 100": 8, "100 to 120": 1, "120 to 140": 4, "140 to 160": 9, "over 160": 3}, "percent_of_heat_by_branch": {"1": 20, "2": 16, "3": 19, "4": 8, "5": 12, "6": 9, "7 to 12": 16}, "modes_that_carry_the_most_heat": [{"branch": 3, "at": "q = (1/21, 0, 0)", "equivalent_wavevectors": 6, "frequency_cm-1": 15, "speed_km_per_s": 3.3, "lifetime_ps": 64, "percent_of_heat": 4.6}, {"branch": 3, "at": "q = (0, 0, 1/3)", "equivalent_wavevectors": 2, "frequency_cm-1": 16, "speed_km_per_s": 3.2, "lifetime_ps": 110, "percent_of_heat": 3.1}, {"branch": 1, "at": "q = (0, 1/21, 1/3)", "equivalent_wavevectors": 6, "frequency_cm-1": 12, "speed_km_per_s": 1.8, "lifetime_ps": 130, "percent_of_heat": 2.8}, {"branch": 2, "at": "q = (1/21, 0, 0)", "equivalent_wavevectors": 6, "frequency_cm-1": 9, "speed_km_per_s": 2.1, "lifetime_ps": 63, "percent_of_heat": 1.8}, {"branch": 2, "at": "q = (1/21, 0, 1/3)", "equivalent_wavevectors": 6, "frequency_cm-1": 12, "speed_km_per_s": 1.9, "lifetime_ps": 78, "percent_of_heat": 1.8}, {"branch": 2, "at": "q = (1/21, 1/21, 1/3)", "equivalent_wavevectors": 12, "frequency_cm-1": 17, "speed_km_per_s": 2.0, "lifetime_ps": 43, "percent_of_heat": 1.8}, {"branch": 3, "at": "q = (0, 1/21, 1/3)", "equivalent_wavevectors": 6, "frequency_cm-1": 20, "speed_km_per_s": 3.0, "lifetime_ps": 30, "percent_of_heat": 1.6}, {"branch": 1, "at": "q = (1/21, 1/21, 1/3)", "equivalent_wavevectors": 12, "frequency_cm-1": 16, "speed_km_per_s": 1.8, "lifetime_ps": 48, "percent_of_heat": 1.6}], "heat_capacity_weighted_anharmonic_linewidth_percent_of_frequency": 2.6, "cubic_forces_at_classical_thermal_displacements_percent_of_harmonic": 21, "four_phonon_percent_of_heat_carrying_phonons_scattering": 22, "tunnelling_percent_of_conductivity": 4}, "ground_state": {"method": "r²SCAN+rVV10", "program": "dft", "energy_above_hull_meV_per_atom": 0, "magnetic_order": "none"}, "notes_on_the_results": {"notes": ["The conductivity would be 35% higher without four-phonon scattering, and unchanged in the relaxation-time approximation.", "Our own correction for the longest sound waves, which phono3py's mesh samples poorly, gives 8% of the conductivity.", "The grains' walls are taken to scatter every phonon. The conductivity in grains includes 0.07 W/(m K) of tunnelling, which was calculated again with the walls' scattering added to the modes' widths. The values by axis within one grain include tunnelling.", "Tunnelling isn't calculated again for the mean values without four-phonon scattering and with one isotope of each element, but is held at 0.07 W/(m K).", "By the fitted force constants, the lowest optical mode at Γ is 43 cm⁻¹, moving the atoms mostly perpendicular to c, with 62% of its kinetic energy on Tl, 25% on Lu and 14% on Se; and the lowest mode of the waves that double the cell, at q = (0, 0, 3/2), is 33 cm⁻¹, moving the atoms mostly perpendicular to c, with 99% of its kinetic energy on Tl. Under 40 cm⁻¹ the fit can be off by tens of cm⁻¹, and can hide a weak instability. A mode can be low because its atoms are heavy, so these shares needn't show which atom is held most loosely.", "A separate calculation of its harmonic spectrum, by frozen waves, found no imaginary mode at its own wavevectors."]}, "run_times": {"this_property": ["Drawing of randomly displaced supercells: 1 s on 4 vCPUs (Intel Xeon).", "r²SCAN+rVV10 single point, 46 runs: from 11 s (24 atoms, 12 k-points) to 31 s (32 atoms, 24 k-points) on 16 vCPUs, summing to 12 min.", "r²SCAN+rVV10 single point, 66 runs: from 14 s (16 atoms, 2×2×2 k-mesh) to 38 s (28 atoms, 8 k-points) on 4 vCPUs (AMD EPYC), summing to 29 min.", "r²SCAN DFPT permittivity and Born charges with their ground state (4 atoms, 196 k-points, further k-points of its own for the field's response): 59 s on 4 vCPUs (AMD EPYC).", "phono3py and FourPhonon, phonon Boltzmann transport with three-phonon scattering and randomly sampled four-phonon processes, after a fit of force constants to given forces (4 atoms, 3,969 three-phonon q-points): 4.8 min on 16 vCPUs (Intel Xeon).", "Together these used 6.4 vCPU-hours."]}}